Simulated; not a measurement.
{"formula": "TiMnIrZn", "space_group": "F-43m", "property": "plasma frequency and Fermi velocity", "method": {"name": "r²SCAN", "program": "The DFT code and BoltzTraP2 26.3.1", "known_error": "In our tests on 28 metals, its plasma frequencies missed the measured ones by 13% in the median and were mostly too high, most of all in the magnets Fe and FeSn, at 1.7 and 2.6 times the measured."}, "notes": ["BoltzTraP2 interpolated the bands from 120 irreducible k-points. The sums over the Fermi surface are at 300 K, without spin–orbit coupling. The plasma frequency is Drude's, unscreened. All electrons are taken to have one mean free path λ, which isn't calculated. Correlations that make electrons heavier are left out.", "These are the figures of the magnetic order that is given, and can change much with that order.", "The remaining notes are on the crystal's structure and ground state.", "r²SCAN can give a metal moments that are too large, or that the real one lacks, and can choose the wrong order."], "values": {"plasma_frequency_eV": 3.88, "rms_fermi_velocity_1e5_m_per_s": 3.74, "resistivity_times_mean_free_path_1e-16_ohm_m2": 13.8, "spin_polarisation_of_current_percent": 66}, "structure": {"cell": {"a": 6.123}, "sites": [["Ti", "4a", 0, 0, 0], ["Mn", "4c", 0.25, 0.25, 0.25], ["Ir", "4d", 0.75, 0.75, 0.75], ["Zn", "4b", 0.5, 0.5, 0.5]], "relaxed_in": "r²SCAN", "starting_structure": "a calculated one from the Open Quantum Materials Database"}, "ground_state": {"method": "r²SCAN", "program": "dft", "energy_above_hull_meV_per_atom": 29, "magnetic_order": "ferromagnetic"}, "notes_on_the_results": {"notes": ["The mean plasma frequency is 3.53 eV for the majority spin and 1.61 eV for the minority spin, which add in squares. In these sums the two spins have 0.25 and 0.34 states per eV and atom, with root-mean-square velocities of 5.24 and 2.04 × 10⁵ m/s. With one relaxation time, the current's spin polarisation is 66%, in favour of the majority spin."]}, "run_times": {"this_property": ["r²SCAN single point with band energies, 3 runs (4 atoms, 15×15×15 k-mesh, spin-polarised): from 27 s (bands at 56 k-points) to 44 s (bands at 320 k-points) on 4 vCPUs (Intel Xeon), summing to 1.7 min.", "BoltzTraP2, band interpolation and Boltzmann transport, 2 runs (4 atoms, 6 bands): 8 s (56 irreducible k-points) and 9 s (120 irreducible k-points) on 4 vCPUs (AMD EPYC).", "Together these used 7.9 vCPU-minutes."]}}